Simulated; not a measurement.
{"material": "amorphous Sn₇₁Ge₁₅Ga₁₄ oxide", "family": "amorphous oxide semiconductors", "design": {"base": "Sn", "second": "Ge", "second_percent": 15, "third": "Ga", "third_percent": 14, "fourth": null, "fourth_percent": 0}, "nominal_atomic_percent": {"Ga": 4.78, "Ge": 5.12, "O": 65.87, "Sn": 24.23}, "method": "One cell of this glass, which learned potentials quenched from the melt and DFT then relaxed. One cell's values scatter about the glass's. Springs kept the hot anions from pairing. So fast a quench leaves more disorder than a real glass has, and the composition may really crystallise or unmix. VASP then calculated the cells in r²SCAN+rVV10 at one k-point, without spin. A cell counts as relaxed if no force is over 0.15 eV/Å. A learned potential proposes how the ions follow a strain or a field, and directions in which it slides are pinned. That can leave one cell's modulus a fifth too high. The moduli are Voigt's averages, an upper bound. Neighbours are counted within 1.32 times the cation's usual distance to its three nearest anions, and their means are over the cations. The mean bond length averages each kind of bond's median. The formation energy is from the elements' crystals and molecules, whose runs had their own cutoff and k-meshes, with no correction. The electrons' responses are plain r²SCAN's. ε∞ is from our DFT code, by perturbation theory on a 3×3×3 mesh, with the cells as VASP had relaxed them. The ions' part of κ is VASP's, with Born charges from a finite field at one k-point. The spectrum is VASP's, of independent electrons on a 3×3×3 mesh, with the empty bands raised by HSE06's shift. Tauc's line is fitted where α is 30,000 to 200,000 per cm, and no gap is given where it ends well below the cells' lowest transitions. The index is at 633 nm, from our DFT code's ε∞, with that spectrum's dispersion.", "check_against_measurements": {"summary": "Against measurements on dense films and bulk glasses of oxides and oxynitrides, this method's mean error, and its root-mean-square error in a change, were: density 1% low and 5% (45 cases); Young's modulus 18% low and 21% (29 cases); index 1% high and 3% (34 cases); dielectric constant κ 3% low and 37% (76 cases); Tauc gap 13% low and 23% (31 cases, and 1 with no value). Over amorphous materials of all sorts, they were 1% high and 2% for 50 bond lengths, and 1% high and 13% for 53 coordination numbers. No formation energy or thermal conductivity was compared. Those cases had ε∞ from VASP's finite field at one k-point, so the index and κ with our DFT code's ε∞ haven't been compared with measurements.", "properties": {"density": {"bar": "met", "least_change_taken_as_resolved": "12%"}, "Young's modulus": {"bar": "missed, with an error in a change of 21% (23% among films), against a bar of 11% and 64% for predicting no change", "least_change_taken_as_resolved": "26%"}, "refractive index": {"bar": "missed, with an error in a change of 4.1% among films, against a bar of 3.5% and 19% for predicting no change", "least_change_taken_as_resolved": "7%"}, "dielectric constant κ": {"bar": "missed, with an error in a change of 37% (45% among films), against a bar of 15% and 90% for predicting no change", "least_change_taken_as_resolved": "57%"}, "mean bond length": {"bar": "missed, with an error in a change of 2.7% among films, against a bar of 2% and 22% for predicting no change", "least_change_taken_as_resolved": "4%"}, "mean coordination number": {"bar": "missed, with an error in a change of 13% (15% among films), against a bar of 10% and 69% for predicting no change", "least_change_taken_as_resolved": "17%"}}}, "atoms_in_the_cell": {"Ga": 4, "Ge": 5, "O": 64, "Sn": 24}, "density_g_per_cm3": 5.974, "youngs_modulus_gpa": 108.568, "mean_coordination": 5.485, "mean_bond_length_angstrom": 2.018, "formation_energy_ev_per_atom": -1.749, "static_dielectric_constant": 12.739, "refractive_index": 2.038, "bulk_modulus_gpa": 105.413, "shear_modulus_gpa": 40.866, "electronic_dielectric_constant": 3.977, "hse06_gap_between_levels_at_gamma_ev": 2.378, "failures": [], "structure_from_the_learned_potential": {"cubic_cell_side_angstrom": 10.8, "positions_angstrom": {"Ga": [[9.113, 8.973, 9.533], [3.951, 4.894, 7.782], [9.853, 2.835, 3.046], [6.723, 9.406, 10.628]], "Ge": [[6.299, 4.096, 0.076], [2.32, 2.988, 9.376], [7.761, 4.501, 4.303], [3.748, 5.413, 0.562], [7.89, 1.432, 1.369]], "O": [[1.022, 5.946, 4.277], [0.782, 6.604, 9.952], [2.233, 7.743, 7.83], [2.2, 4.811, 1.148], [9.439, 3.882, 4.569], [5.879, 0.985, 8.413], [2.834, 2.659, 7.75], [0.068, 9.186, 9.159], [5.814, 0.281, 5.786], [1.395, 3.071, 4.746], [9.053, 7.575, 8.215], [9.534, 1.75, 0.887], [2.374, 1.561, 10.355], [2.92, 1.409, 2.601], [10.039, 6.64, 1.744], [6.045, 4.06, 9.166], [6.341, 3.35, 4.372], [7.864, 2.246, 6.241], [8.168, 8.151, 0.103], [7.466, 5.51, 5.705], [0.755, 3.728, 9.85], [8.167, 2.048, 3.021], [5.172, 9.042, 4.182], [9.281, 4.612, 0.007], [3.354, 4.363, 3.417], [1.829, 7.469, 2.313], [5.241, 3.877, 6.859], [8.605, 10.474, 6.859], [4.838, 5.97, 4.682], [6.893, 8.248, 6.449], [2.365, 10.722, 5.036], [7.819, 4.927, 2.636], [8.508, 2.708, 8.546], [5.827, 0.654, 3.106], [0.152, 9.488, 3.553], [6.681, 5.782, 0.232], [0.296, 8.722, 6.388], [10.711, 0.767, 5.746], [4.713, 6.591, 7.606], [4.267, 9.189, 6.985], [3.123, 9.762, 2.617], [3.795, 6.934, 10.437], [0.367, 1.564, 3.021], [0.269, 2.984, 7.035], [2.769, 4.874, 6.262], [9.354, 7.802, 4.754], [10.566, 1.167, 9.036], [3.303, 4.505, 9.499], [5.463, 9.079, 1.174], [7.54, 10.544, 1.275], [10.419, 5.939, 6.847], [0.754, 10.222, 0.712], [3.014, 7.811, 5.103], [7.512, 7.737, 2.866], [5.774, 8.941, 9.082], [3.793, 2.007, 5.185], [4.759, 4.039, 0.918], [6.948, 2.494, 0.384], [1.97, 0.027, 7.666], [7.854, 10.256, 9.328], [3.025, 9.357, 10.154], [8.125, 10.403, 4.139], [4.177, 6.618, 1.991], [0.197, 3.958, 2.138]], "Sn": [[8.54, 6.974, 6.395], [0.701, 4.59, 5.827], [6.666, 9.474, 2.881], [9.764, 9.833, 5.238], [6.555, 2.7, 7.852], [1.37, 10.774, 2.448], [3.019, 6.39, 3.66], [7.06, 1.325, 4.637], [5.028, 7.668, 5.765], [1.889, 1.661, 6.244], [9.581, 1.528, 7.237], [8.026, 6.545, 1.41], [0.062, 7.479, 3.342], [3.994, 8.105, 8.788], [2.238, 9.216, 6.393], [1.929, 3.108, 2.759], [4.442, 3.92, 5.051], [1.387, 10.694, 9.682], [9.784, 2.805, 10.052], [4.143, 0.209, 4.102], [3.514, 8.433, 1.16], [0.308, 5.3, 0.503], [0.322, 7.366, 8.213], [6.587, 10.14, 7.529]]}}, "structure_relaxed_by_dft": {"cubic_cell_side_angstrom": 10.786, "positions_angstrom": {"Ga": [[9.104, 8.989, 9.523], [3.931, 4.885, 7.765], [9.842, 2.838, 3.041], [6.714, 9.394, 10.617]], "Ge": [[6.282, 4.075, 0.079], [2.313, 2.996, 9.375], [7.755, 4.491, 4.304], [3.761, 5.403, 0.563], [7.893, 1.418, 1.367]], "O": [[1.012, 5.945, 4.277], [0.768, 6.593, 9.93], [2.232, 7.728, 7.823], [2.206, 4.804, 1.144], [9.443, 3.885, 4.583], [5.855, 0.996, 8.387], [2.832, 2.667, 7.745], [0.081, 9.184, 9.145], [5.801, 0.275, 5.772], [1.397, 3.06, 4.731], [9.039, 7.586, 8.204], [9.538, 1.779, 0.895], [2.371, 1.569, 10.361], [2.932, 1.399, 2.59], [10.033, 6.64, 1.733], [6.042, 4.065, 9.15], [6.33, 3.341, 4.362], [7.861, 2.237, 6.224], [8.155, 8.124, 0.088], [7.444, 5.496, 5.712], [0.744, 3.729, 9.853], [8.158, 2.037, 3.021], [5.172, 9.017, 4.176], [9.253, 4.642, 0.014], [3.342, 4.359, 3.406], [1.817, 7.457, 2.298], [5.233, 3.877, 6.841], [8.593, 10.458, 6.861], [4.834, 5.958, 4.668], [6.885, 8.234, 6.442], [2.357, 10.705, 5.02], [7.848, 4.904, 2.631], [8.495, 2.736, 8.521], [5.822, 0.644, 3.094], [0.146, 9.473, 3.552], [6.618, 5.773, 0.263], [0.298, 8.709, 6.377], [10.696, 0.766, 5.732], [4.708, 6.584, 7.589], [4.266, 9.184, 6.973], [3.125, 9.733, 2.63], [3.795, 6.93, 10.422], [0.369, 1.558, 3.006], [0.264, 2.982, 7.03], [2.746, 4.873, 6.248], [9.337, 7.781, 4.757], [10.542, 1.171, 9.038], [3.299, 4.514, 9.498], [5.45, 9.069, 1.177], [7.559, 10.511, 1.284], [10.395, 5.923, 6.851], [0.764, 10.207, 0.72], [3.009, 7.808, 5.089], [7.506, 7.699, 2.847], [5.77, 8.928, 9.066], [3.792, 1.998, 5.177], [4.744, 3.999, 0.926], [6.965, 2.478, 0.361], [1.967, 0.034, 7.651], [7.841, 10.278, 9.328], [3.024, 9.357, 10.136], [8.116, 10.379, 4.14], [4.174, 6.607, 1.994], [0.201, 3.974, 2.148]], "Sn": [[8.521, 6.958, 6.4], [0.678, 4.575, 5.81], [6.667, 9.44, 2.878], [9.747, 9.816, 5.241], [6.546, 2.708, 7.834], [1.376, 10.749, 2.463], [3.008, 6.381, 3.655], [7.052, 1.316, 4.625], [5.028, 7.648, 5.754], [1.89, 1.661, 6.234], [9.573, 1.524, 7.233], [8.028, 6.509, 1.379], [0.054, 7.47, 3.337], [3.992, 8.096, 8.777], [2.24, 9.202, 6.384], [1.933, 3.096, 2.739], [4.433, 3.913, 5.034], [1.39, 10.69, 9.674], [9.75, 2.827, 10.035], [4.146, 0.201, 4.1], [3.505, 8.422, 1.157], [0.317, 5.298, 0.512], [0.318, 7.367, 8.198], [6.565, 10.13, 7.518]]}}, "run_times": ["melt and quench on the learned potential PET-MAD-S 1.6, 6 runs (97 to 102 atoms): 2,132 to 3,638 s each on 16 vCPUs (AMD EPYC, Intel Xeon).", "r²SCAN response to a field in our DFT code, 4 runs (97 to 102 atoms): 27 to 30 s each on one H100."]}